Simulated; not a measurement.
{"formula": "CsNaAu2", "space_group": "Pnma", "property": "relaxed structure and formation energy", "method": {"name": "r²SCAN", "program": "our DFT code", "known_error": "On alloys and other crystals with few anions or none in our tests, it missed measured formation enthalpies by 0.05 eV per atom and volumes by 1.5% on average. Its competing phases and elements may have used any of our builds. Put on one zero, their energies agreed within 0.13 meV per atom in nine of ten, but about one magnetic run in fifty ended in another state."}, "notes": ["A learned potential took the relaxation's first steps, and DFT finished it. No distortion of lower symmetry was looked for, except any that an order of spins or orbitals brings, so the crystal may be unstable against one.", "The values with spin–orbit coupling rest on a further run, with no atom moved. All the others leave it out. In our tests on six compounds, our DFT code and VASP differed by 0.01 eV per atom on average in the coupling's effect on the formation energy.", "The hull is built from a list of measured and predicted phases of these elements, in the same method. Most of those were relaxed by a learned potential and then loosely by DFT, which in a few left the potential's cell as it was.", "In our tests the cohesive energies of 22 transition metals missed by 0.4 eV per atom on average, and a compound carries its elements' errors in proportion.", "A label such as Au1 counts that element's sites, in the structure's order.", "The formation energy is relative to bcc Cs, bcc Na and fcc Au.", "Our list of phases has no other structure of this formula, so none was compared.", "In an intermetallic compound, boride, carbide or silicide of a transition metal, the gap in r²SCAN can be too wide as well as too narrow."], "caution": "Some of these results are doubtful; see the notes after them.", "values": {"formation_energy_eV_per_atom": -0.326, "energy_above_hull_meV_per_atom": 33, "cohesive_energy_eV_per_atom": 2.48, "band_gap_eV": 0.45, "gap_is_direct": false, "least_direct_gap_eV": 0.8, "density_g_per_cm3": 7.09, "volume_Å3_per_atom": 32.21, "magnetic_order": "none", "formation_energy_with_spin_orbit_eV_per_atom": -0.289, "band_gap_with_spin_orbit_eV": 0.41, "least_direct_gap_with_spin_orbit_eV": 0.8, "dimensions_of_bonding": 3, "is_polar": false, "nearest_neighbours_Å": {"Au–Au": 2.85, "Na–Au": 2.99, "Cs–Au": 3.58}, "neighbours": {"Cs": "9 Au at 3.58 to 3.78 Å, 5 Na (2 at 4.08, 2 at 4.20 and 1 at 4.31 Å) and 2 Cs at 4.47 Å", "Na": "5 Au (1 at 2.99, 2 at 3.00 and 2 at 3.03 Å), 2 Na at 3.55 Å and 5 Cs (2 at 4.08, 2 at 4.20 and 1 at 4.31 Å)", "Au1": "2 Au at 2.85 Å, 2 Na at 2.99 and 3.00 Å and 5 Cs (2 at 3.70, 1 at 3.73 and 2 at 3.77 Å)", "Au2": "2 Au at 2.85 Å, 3 Na (1 at 3.00 and 2 at 3.03 Å) and 4 Cs (1 at 3.58, 1 at 3.77 and 2 at 3.78 Å)"}, "lowest_mixture_of_other_formulas": [{"formula": "NaAu", "space_group": "P6_3/mmc", "share_of_atoms": 0.5, "formation_energy_eV_per_atom": -0.351, "structure_is_from": "Alexandria"}, {"formula": "CsAu", "space_group": "Cmcm", "share_of_atoms": 0.5, "formation_energy_eV_per_atom": -0.366, "structure_is_from": "Alexandria"}], "energy_above_that_mixture_meV_per_atom": 33}, "structure": {"cell": {"a": 8.878, "b": 4.79, "c": 12.118}, "sites": [["Cs", "4c", 0.1297, 0.25, 0.1231], ["Na", "4c", 0.4987, 0.25, 0.8919], ["Au", "4c", 0.1772, 0.25, 0.8169], ["Au", "4c", 0.2075, 0.25, 0.4129]], "relaxed_in": "r²SCAN", "before_relaxation": {"source": "a calculated one from the Alexandria database", "space_group": "Pnma", "cell": {"a": 8.973, "b": 4.868, "c": 12.255}, "sites": [["Cs", "4c", 0.1319, 0.25, 0.1251], ["Na", "4c", 0.4973, 0.25, 0.8914], ["Au", "4c", 0.1748, 0.25, 0.8182], ["Au", "4c", 0.2077, 0.25, 0.4151]]}}, "notes_on_the_results": {"notes": ["With a gap as narrow as this crystal's, r²SCAN can put the wrong valley lowest, as it does in Ge.", "The CsAu in the mixture lies 6 meV per atom below a measured form, which is in space group Pm-3m (COD 1517937).", "The relaxed crystal is itself among the listed phases, one from Alexandria.", "No moments survive from a start with parallel spins.", "The band gap is indirect, from a point near k = (0.4, 0, 0) to a point near k = (0.45, 0.34, 0). The least direct gap lies at a point near k = (0.27, 0, 0). Here k is in the reciprocal axes of the conventional cell."]}, "run_times": {"relaxation_and_ground_state": ["The learned potential PET-MAD, first guess at the structure, which DFT may not use (16 atoms): 13 s on 4 vCPUs (AMD EPYC).", "Our DFT code, r²SCAN single point, 4 runs (16 atoms): from 9 s (30 k-points) to 25 s (72 k-points) on 4 vCPUs, summing to 70 s.", "Our DFT code, r²SCAN relaxation (16 atoms, 36 k-points, 5 steps): 26 s on 4 vCPUs (Intel Xeon 6975P-C).", "Our DFT code, r²SCAN single point with band energies, 3 runs (16 atoms, 48 k-points): from 16 s (bands at 10 k-points) to 75 s (bands at 85 k-points) on 4 vCPUs, summing to 2.0 min.", "Our DFT code, r²SCAN+SOC single point with band energies (16 atoms, 30 k-points, bands at 16 k-points): 89 s on 4 vCPUs (Intel Xeon 6975P-C).", "Together these used 21 vCPU-minutes."]}}